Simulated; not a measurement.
{"material": "ScPt2In", "space_group": "Fm-3m (225)", "method": "Plane-wave PAW DFT in our DFT code, on a perfect, fully ordered crystal, which may really be disordered, or stable only at another pressure or temperature. The main method, r²SCAN, relaxed it at 0 K within its space group, and searched its primitive cell for a lower electronic or magnetic state. Its Fermi surface is in r²SCAN, PBEsol, LAK (the meta-GGA of Lebeda, Aschebrock and Kümmel), HSE06 and r²SCAN with spin–orbit coupling, all from that structure and any moments, with no further search. Spin–orbit coupling is left out unless it's named. The interpolated bands were cut into sheets at a row of energies, for a thermal mean at 295 K, and Chambers's formula was summed over the electrons' semiclassical orbits on them, without magnetic breakdown. Except in any section on phonons, the scattering isn't calculated. Every state is assumed to have either the same mean free path λ or the same relaxation time, whose size then cancels from the weak-field Hall coefficient.", "definitions": "The Hall tensor R is that of E = (R B) × J, and is negative for electrons. Its mean is a third of its trace. The Hall density is 1/|eR|, from that mean, and counts the carriers only for a single round pocket. ρλ is the resistivity times an equal path, and its mean is that of the mean conductivity. The Hall mobility is the size of the mean R over the mean resistivity, so in an anisotropic metal it mixes directions. It's left out where the anisotropy is extreme, or puts it above the mobility for every choice of axes. The ballistic conductance is per area of the named plane. x lies along a, y in the plane of a and b, and z at right angles to both.", "tests": "Our tests, as shares of a Hall tensor's largest component (or of 0.5e-10 m³/C, if that is more), for assumed scattering: in the main method, finer meshes and sheets moved about 4,000 metals' tensors at 0 K by a median 0.3%, about one in 100 by over 10%, and the worst by 56%. Our own sum over the triangles stands in for the orbits where the usual sheets failed, where ρλ differs over tenfold between directions, or where the tensors at 0 and 295 K lie very far apart. In PBEsol, VASP with BoltzTraP2 repeated 131 cells of up to 8 atoms within a median 2.5% for equal paths and 5% for equal times, though a tenth were over about 20% off, and the worst 73%. The finer settings moved the mean transverse magnetoresistance at 100 T nm by a median 0.3% of itself and up to 20%, where it's over 0.001%. HSE06's k-mesh is twice as coarse as the others', and neither it nor the phonons' meshes were tested.", "lab_check": "Our Hall coefficients missed their lab check, which was fixed beforehand for equal paths. In 15 nonmagnetic compounds at room temperature, two of them silicides and none an aluminide, the main method's differed from the measured ones by a median 59%, with one sign wrong, and 5 of 14 elements' signs were wrong too. For equal times the compounds' differed by 57%, with no sign wrong. With the phonons' own scattering they differed by 39%, with no sign wrong, in the 14 that gave a value. Most of the measurements are of films or were read off figures, and three doubtful ones were left out. Other studies of three of our worst misses, which we looked for only afterwards, differ from those used by up to tenfold and lie nearer to ours, so these figures may overstate our errors up to twofold.", "series": ["Crystals in Fm-3m with 1 In, 1 Sc and 2 X in the primitive cell: Hall coefficients"], "doubts": ["Some of these results are doubtful; see the notes after them."], "with_the_phonons'_scattering": {"method": "The linearised Boltzmann equation was solved at 295 K, at each functional's own 0 K lattice and without spin–orbit coupling, with harmonic phonons and their couplings from density-functional perturbation theory. It leaves out thermal expansion, anharmonicity, defects and all other scattering. The mean free path is ρλ over the resistivity, averaged over three axes.", "no_result": {"r²SCAN": "Its harmonic phonons have imaginary modes, of up to 4.9i meV, beside which the scattering has no converged value.", "PBEsol": "Its harmonic phonons have imaginary modes, of up to 5.2i meV, beside which the scattering has no converged value.", "RPBE": "Its harmonic phonons have imaginary modes, of up to 4.1i meV, beside which the scattering has no converged value."}}, "Hall_coefficient_at_295_K_for_assumed_scattering_1e-10_m3_C": {"r²SCAN": {"equal_mean_free_paths": 0.386, "equal_relaxation_times": 0.374}, "PBEsol": {"equal_mean_free_paths": 0.423, "equal_relaxation_times": 0.399}, "LAK": {"equal_mean_free_paths": 0.304, "equal_relaxation_times": 0.322}, "HSE06": {"equal_mean_free_paths": 1.06, "equal_relaxation_times": 0.534}, "r²SCAN with spin–orbit coupling": {"equal_mean_free_paths": 0.214, "equal_relaxation_times": 0.338}}, "its_mean_for_equal_paths": {"sign": "All 5 methods with a value have it positive, though they share that assumption.", "range_across_methods_1e-10_m3_C": 0.846, "as_percent_of_their_mean_size": 180.0}, "from_that_mean": {"r²SCAN": {"sign": "as of holes", "Hall_density_1e22_per_cm3": 16.2, "Hall_density_per_atom": 2.84, "Hall_mobility_for_each_nm_of_path_cm2_V_s": 0.4}, "PBEsol": {"sign": "as of holes", "Hall_density_1e22_per_cm3": 14.7, "Hall_density_per_atom": 2.59, "Hall_mobility_for_each_nm_of_path_cm2_V_s": 0.438}, "LAK": {"sign": "as of holes", "Hall_density_1e22_per_cm3": 20.5, "Hall_density_per_atom": 3.6, "Hall_mobility_for_each_nm_of_path_cm2_V_s": 0.319}, "HSE06": {"sign": "as of holes", "Hall_density_1e22_per_cm3": 5.89, "Hall_density_per_atom": 1.03, "Hall_mobility_for_each_nm_of_path_cm2_V_s": 1.06}, "r²SCAN with spin–orbit coupling": {"sign": "as of holes", "Hall_density_1e22_per_cm3": 29.2, "Hall_density_per_atom": 5.12, "Hall_mobility_for_each_nm_of_path_cm2_V_s": 0.211}}, "by_band_in_r²SCAN_for_equal_paths": {"about": "The bands near the Fermi level, upwards in energy, but for those with next to no part. Two that a screw axis sticks together on a face of the zone count as one.", "bands": [{"percent_of_the_conductivity": 2.1, "part_of_the_mean_Hall_coefficient_1e-10_m3_C": 0.247}, {"percent_of_the_conductivity": 53.3, "part_of_the_mean_Hall_coefficient_1e-10_m3_C": 1.46}, {"percent_of_the_conductivity": 40.5, "part_of_the_mean_Hall_coefficient_1e-10_m3_C": -0.721}, {"percent_of_the_conductivity": 4.1, "part_of_the_mean_Hall_coefficient_1e-10_m3_C": -0.604}]}, "magnetoresistance": {"about": "The rise of the resistivity in a field, in % and to no finer than 0.001, for equal paths. It depends only on the field times the path. A mean is over fields and currents along x, y and z. These values have no lab check.", "transverse_mean": {"r²SCAN": {"100 T nm": 1.2, "1000 T nm": 32.0}, "PBEsol": {"100 T nm": 1.2, "1000 T nm": 32.0}, "LAK": {"100 T nm": 1.2, "1000 T nm": 33.0}, "HSE06": {"100 T nm": 0.91, "1000 T nm": 28.0}, "r²SCAN with spin–orbit coupling": {"100 T nm": 0.94, "1000 T nm": 30.0}}, "longitudinal_mean": {"r²SCAN": {"100 T nm": 0.38, "1000 T nm": 8.9}, "PBEsol": {"100 T nm": 0.38, "1000 T nm": 9.0}, "LAK": {"100 T nm": 0.37, "1000 T nm": 8.7}, "HSE06": {"100 T nm": 0.31, "1000 T nm": 8.5}, "r²SCAN with spin–orbit coupling": {"100 T nm": 0.34, "1000 T nm": 9.6}}}, "Fermi_surface": {"r²SCAN": {"rho_lambda_1e-16_ohm_m2": 9.65, "mean_speed_1e5_m_s": 8.18, "ballistic_conductance_1e15_S_m2": {"(001)": 0.715, "(110)": 0.785, "(111)": 0.831}}, "PBEsol": {"rho_lambda_1e-16_ohm_m2": 9.67, "mean_speed_1e5_m_s": 7.63, "ballistic_conductance_1e15_S_m2": {"(001)": 0.713, "(110)": 0.784, "(111)": 0.829}}, "LAK": {"rho_lambda_1e-16_ohm_m2": 9.52, "mean_speed_1e5_m_s": 8.4, "ballistic_conductance_1e15_S_m2": {"(001)": 0.722, "(110)": 0.796, "(111)": 0.844}}, "HSE06": {"rho_lambda_1e-16_ohm_m2": 10.0, "mean_speed_1e5_m_s": 9.73, "ballistic_conductance_1e15_S_m2": {"(001)": 0.688, "(110)": 0.755, "(111)": 0.8}}, "r²SCAN with spin–orbit coupling": {"rho_lambda_1e-16_ohm_m2": 10.1, "mean_speed_1e5_m_s": 7.76, "ballistic_conductance_1e15_S_m2": {"(001)": 0.675, "(110)": 0.749, "(111)": 0.794}}}, "at_0_K": {"Hall_coefficient_1e-10_m3_C": {"r²SCAN": {"equal_mean_free_paths": 0.371, "equal_relaxation_times": 0.382}}, "largest_change_of_a_component_with_finer_meshes_and_sheets_in_r²SCAN": {"equal_mean_free_paths": {"1e-10_m3_C": 0.001, "percent_of_the_largest_component": 0.2}, "equal_relaxation_times": {"1e-10_m3_C": 0.002, "percent_of_the_largest_component": 0.5}}}, "second_code": {"method": "VASP 6.6.1's PBEsol bands on the same structure, interpolated by BoltzTraP2 and summed at 295 K by our own code. That interpolation converges slowly where bands cross, so its values on a coarser mesh are given too.", "Hall_coefficient_1e-10_m3_C_from_2255_distinct_k_points": {"equal_mean_free_paths": 0.405, "equal_relaxation_times": 0.393}, "Hall_coefficient_1e-10_m3_C_from_1012_distinct_k_points": {"equal_mean_free_paths": 0.399, "equal_relaxation_times": 0.395}, "largest_difference_from_dft's_PBEsol_as_percent_of_its_largest_component": {"equal_mean_free_paths": 4.5, "equal_relaxation_times": 1.5}}, "copper_calculated_likewise": {"Hall_coefficient_at_295_K_1e-10_m3_C": {"with_the_phonons'_scattering": {"r²SCAN": -0.399, "PBEsol": -0.389, "RPBE": -0.477}, "equal_mean_free_paths": {"r²SCAN": -0.357, "PBEsol": -0.358, "LAK": -0.35, "HSE06": -0.375}, "equal_relaxation_times": {"r²SCAN": -0.452, "PBEsol": -0.453, "LAK": -0.444, "HSE06": -0.472}}, "transverse_magnetoresistance_at_100_T_nm_percent": {"r²SCAN": 0.027, "PBEsol": 0.027, "LAK": 0.027, "HSE06": 0.028}}, "structure_in_r²SCAN": {"conventional_cell": {"lengths_A": [6.5475, 6.5475, 6.5475], "angles_deg": [90.0, 90.0, 90.0]}, "primitive_vectors_A": [[0.0, 3.2737, 3.2737], [3.2737, 0.0, 3.2737], [3.2737, 3.2737, 0.0]], "fractional_sites": [["Sc", 0.0, 0.0, 0.0], ["Pt", 0.25, 0.25, 0.25], ["Pt", 0.75, 0.75, 0.75], ["In", 0.5, 0.5, 0.5]]}, "notes_on_the_results": {"doubts": ["In HSE06 the program warned of a possible lower state, with a gap or unpaired spins, though true metals can get that warning too. None was searched for.", "Its lattice has imaginary harmonic phonons at 295 K in r²SCAN, PBEsol and RPBE, of up to 5.2i meV. Whether the real crystal keeps this structure wasn't calculated.", "In r²SCAN its bands' parts of the mean Hall coefficient for equal paths nearly cancel, so unequal scattering could change even its sign."]}, "run_times": ["r²SCAN relaxation of the crystal, with a search for lower electronic states, in our DFT code (4 atoms): 33 s on 32 vCPUs (AMD EPYC).", "r²SCAN Fermi sheets at 295 K, with their orbits in a magnetic field, in our DFT code (4 atoms): 309 s on 16 vCPUs (AMD EPYC).", "r²SCAN Fermi sheets at 0 K, with their orbits in a magnetic field, in our DFT code, 2 runs (4 atoms): 18 to 51 s each on 16 vCPUs (AMD EPYC, Intel Xeon).", "PBEsol Fermi sheets at 295 K, with their orbits in a magnetic field, in our DFT code (4 atoms): 120 s on 16 vCPUs (AMD EPYC).", "LAK Fermi sheets at 295 K, with their orbits in a magnetic field, in our DFT code (4 atoms): 346 s on 16 vCPUs (Intel Xeon).", "HSE06 Fermi sheets at 295 K, with their orbits in a magnetic field, in our DFT code (4 atoms): 145 s on 16 vCPUs (AMD EPYC).", "r²SCAN with spin–orbit coupling Fermi sheets at 295 K, with their orbits in a magnetic field, in our DFT code (4 atoms): 177 s on 16 vCPUs (AMD EPYC 9755).", "r²SCAN phonons and their Hall coefficient, in our DFT code (4 atoms): 1,388 s on 32 vCPUs (AMD EPYC 9755).", "PBEsol relaxation of the crystal, with a search for lower electronic states, in our DFT code (4 atoms): 24 s on 32 vCPUs (AMD EPYC).", "PBEsol phonons and their Hall coefficient, in our DFT code (4 atoms): 519 s on 32 vCPUs (AMD EPYC).", "RPBE relaxation of the crystal, with a search for lower electronic states, in our DFT code (4 atoms): 23 s on 32 vCPUs (AMD EPYC).", "RPBE phonons and their Hall coefficient, in our DFT code (4 atoms): 810 s on 32 vCPUs (AMD EPYC 9755)."]}